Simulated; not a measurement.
{"formula": "BaZrV2O8", "space_group": "P-3m1", "property": "surface energy and band edges", "of": {"face": "(0 0 0 1)", "termination": "half a plane of Ba, with O at 0.16 Å beneath it as cut"}, "method": {"name": "r²SCAN on a slab, with HSE06 for the band edges that are marked so", "program": "dft", "known_error": "In our tests on ten faces, ionisation energies were on average 0.4 eV off in HSE06 and 0.8 in r²SCAN, and up to 1.1 and 1.7 too low (MgO), and seven faces' affinities 0.3 and 0.4 eV off on average, and up to 0.9 and 1.2; the surface energy is untested."}, "notes": ["The band edges are the crystal's own, and leave out the face's states in the gap.", "The cut leaves half of one plane on each side, and a face that ends in a whole plane can have very different values.", "The cut breaks 21.9 Ba–O (2.84 to 3.25 Å) bonds per nm², for the two new faces together.", "The slab is bare and stoichiometric. A learned potential (PET-OMat) chose its cut and starting positions, from which r²SCAN relaxed it, with its middle held. A reconstruction may have been missed.", "The remaining notes are on the crystal's structure and ground state.", "In our tests on thirteen oxides of pentavalent V, the gap in r²SCAN was from 13% narrower than the measured one to 30% wider, and more often wider."], "values": {"surface_energy_J_per_m2": 0.54, "ionisation_energy_eV": 5.89, "electron_affinity_eV": 2.45, "ionisation_energy_hse06_eV": 6.6, "electron_affinity_hse06_eV": 2.04, "gap_at_face_eV": 3.32, "empty_surface_states_below_conduction_bottom_eV": 0.13, "tensile_surface_stress_averaged_over_directions_N_per_m": 0.0, "outer_atoms_move_out_from_slab_middle_A": {"Ba": -0.29}}, "structure": {"cell": {"a": 5.627, "c": 7.311}, "sites": [["Ba", "1a", 0, 0, 0], ["Zr", "1b", 0, 0, 0.5], ["V", "2d", "1/3", "2/3", 0.2462], ["O", "2d", "1/3", "2/3", 0.0217], ["O", "6i", 0.1648, 0.8352, 0.3196]], "relaxed_in": "r²SCAN", "starting_structure": "a calculated one, made by putting other elements into a structure from the Materials Project or the Crystallography Open Database and relaxing it with the learned potential PET-OMat", "slab": {"atoms": 72, "thickness_A": 21.9, "surface_cell": {"a": 5.63, "b": 9.75, "gamma": 90.0}}}, "ground_state": {"method": "r²SCAN", "program": "dft", "energy_above_hull_meV_per_atom": 0, "magnetic_order": "none"}, "run_times": {"this_property": ["The learned potential PET-OMat, first guess at the structure, which DFT may not use (12 atoms): 11 s on 4 vCPUs (AMD EPYC).", "The learned potential PET-OMat, screening and relaxations of candidate slabs, 3 runs (at most 128 atoms): from 2.7 min (1 face) to 11 min (12 faces) on 16 vCPUs, summing to 19 min.", "r²SCAN relaxation in a fixed cell, 6 runs (cell with vacuum): from 18 s (48 atoms, 6 k-points, 7 steps) to 69 s (120 atoms, 4 k-points, 12 steps) on 16 vCPUs, summing to 4.5 min.", "r²SCAN single point, 7 runs (cell with vacuum): from 7 s (48 atoms, 6 k-points) to 36 s (120 atoms, 6 k-points) on 16 vCPUs (AMD EPYC), summing to 2.1 min.", "r²SCAN single point, 4 runs: from 14 s (12 atoms, 72 k-points) to 47 s (48 atoms, 3 k-points, cell with vacuum) on 4 vCPUs (Intel Xeon), summing to 1.8 min.", "r²SCAN single point with band energies, 3 runs (cell with vacuum): from 38 s (72 atoms, 8 k-points, bands at 18 k-points) to 1.7 min (72 atoms, 12 k-points, bands at 18 k-points) on 16 vCPUs, summing to 3.4 min.", "r²SCAN single point with band energies (12 atoms, 36 k-points, bands at 1 k-point): 4 s on 4 vCPUs (Intel Xeon).", "HSE06 single point with band energies (12 atoms, 36 k-points, bands at 1 k-point): 6 s on 16 vCPUs (AMD EPYC).", "HSE06 single point, 2 runs (48 atoms, cell with vacuum): 25 s (3 k-points) and 2.7 min (6 k-points) on 16 vCPUs.", "Together these used 8.7 vCPU-hours.", "These runs were for 3 cuts of its faces together."]}}